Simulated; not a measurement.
{"formula": "Zr6CuBi2", "space_group": "P-62m", "property": "vacancy", "of": {"defect": "Bi vacancy", "ends_as": "Cu on Bi's site, 4.9 Å from a vacancy of Cu", "charge": 0}, "method": {"name": "r²SCAN supercell, relaxed in a fixed cell", "program": "dft", "known_error": "In 25 pure metals the vacancy's energy was 0.3 eV from the measured one on average and up to 1.1 eV off; no alloy or metallic compound was checked, and of magnetic compounds only two oxides, whose O vacancies were 0.3 and 0.9 eV too high."}, "notes": ["It is in a supercell of 54 atoms that repeats every 10.9 Å.", "In the compound the chemical potential of Bi is at most its element's, and wherever it is lower, the vacancy costs less by as much.", "The values leave out spin–orbit coupling."], "values": {"formation_energy_with_its_atom_put_in_its_element_eV": 3.34, "the_same_with_no_atom_moved_eV": 4.13, "element_as": "rhombohedral Bi (space group R-3m)", "change_of_net_moment_muB": 0.0}, "structure": {"cell": {"a": 7.82, "c": 3.814}, "sites": [["Zr", "3f", 0.3965, 0, 0], ["Zr", "3g", 0.7632, 0, 0.5], ["Cu", "1a", 0, 0, 0], ["Bi", "2d", "1/3", "2/3", 0.5]], "relaxed_in": "r²SCAN", "starting_structure": "a calculated one from the Materials Project"}, "ground_state": {"method": "r²SCAN", "program": "dft", "energy_above_hull_meV_per_atom": 0, "magnetic_order": "none"}, "notes_on_the_results": {"notes": ["Relaxing moves the nearest atoms: 9 Zr by 0.04 to 0.18 Å inwards. One Cu atom moves into the empty site and leaves its own, so the defect is an antisite, 4.9 Å from a vacancy of Cu. The distances that shorten by 0.4 Å or more, to under 3.6 Å, are 3 Zr–Zr from 3.81 to 3.28 Å, 1 Cu–Zr from 4.92 to 2.92 Å, 1 Cu–Zr from 7.33 to 2.93 Å, 1 Cu–Zr from 7.81 to 2.94 Å, 1 Cu–Zr from 4.72 to 2.96 Å, 1 Cu–Zr from 6.82 to 2.98 Å and 2 more, which may include new bonds.", "A learned potential (PET-OMat) gave DFT its first guess, and found no other low minimum by pushing the atoms around this vacancy. The potential also relaxed nearby atoms of other elements into the empty site. Only its lowest result was a further starting structure for DFT, with one Cu moved in from 4.9 Å away. That led to the lowest form. A form with the site still empty could persist behind a barrier, which wasn't calculated. Such a search can miss a still lower form. Also relaxed: the same site from its first guess, 0.68 eV higher (its largest move is Zr's 0.10 Å)."]}, "run_times": {"this_property": ["The learned potential PET-OMat, relaxations of a supercell with a vacancy (53 atoms, 1 defect position): 40 s on 16 vCPUs (AMD EPYC).", "r²SCAN relaxation in a fixed cell (53 atoms, 3×3×3 k-mesh, 6 steps): 68 s on 16 vCPUs (Intel Xeon).", "r²SCAN single point, 4 runs (53 atoms): from 59 s (3×3×3 k-mesh) to 7.4 min (3×3×3 k-mesh, spin-polarised) on 16 vCPUs (Intel Xeon), summing to 15 min.", "r²SCAN single point, 2 runs (9 atoms): 24 s (162 k-points) and 4.5 min (1,050 k-points) on 4 vCPUs (Intel Xeon).", "r²SCAN relaxation in a fixed cell, 2 runs (3×3×3 k-mesh, 5 steps): 3.4 min (54 atoms) and 9.2 min (53 atoms) on 16 vCPUs (Intel Xeon).", "r²SCAN single point, 3 runs (53 atoms): from 12 min to 27 min (both of those: 3×3×3 k-mesh, spin-polarised) on 16 vCPUs (Intel Xeon), summing to 56 min.", "Together these used 23 vCPU-hours.", "Its runs, timed or not, include those on the perfect crystal, but not any shared ones behind its element's energy.", "Besides those, the learned potential PET-OMat, relaxations with an atom of another element moved into the empty site: 8 min on 16 vCPUs (AMD EPYC), for 64 vacancies at once."]}}